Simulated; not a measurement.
{"formula": "EuCuO2", "space_group": "R-3m", "property": "surface energy and work function", "of": {"face": "(1 0 -1 1)", "termination": "half a plane of Eu, with O at 1.23 Å beneath it as cut"}, "method": {"name": "r²SCAN on a slab", "program": "dft", "known_error": "In our r²SCAN tests on four faces of Fe and Ni, work functions were 0.25 to 1.0 eV too low, and Fe's mean surface energy matched measurement; other magnets' are untested."}, "notes": ["The slab was started in the crystal's magnetic order, and no other was tried at the face.", "Its f electrons can settle in other orbitals than the crystal's, which isn't checked directly. In our tests that moved a metal's surface energy by about 0.1 J/m², and made an oxide's far too high.", "The surface stress is rough: in our test on one face of a metal, it went from 0.8 to 1.9 N/m with the mesh and the thickness.", "The moments are sizes, for each element's outermost atoms, however deep those lie. Each is within a sphere whose radius is about 0.4 of its atom's shortest bond, so a change in that bond at the face changes the value by that alone.", "The cut leaves half of one plane on each side, and a face that ends in a whole plane can have very different values.", "The cut breaks 14.3 Eu–O (2.35 Å) bonds per nm², for the two new faces together.", "The slab is bare and stoichiometric. A learned potential (PET-OMat) chose its cut and starting positions, from which r²SCAN relaxed it. A reconstruction may have been missed, and no other thickness was tried.", "The remaining notes are on the crystal's structure and ground state.", "r²SCAN can make the volume of a compound of divalent Eu 5% too small. It also binds trivalent Eu too weakly, by about 0.6 eV for each Eu atom beyond its usual error, in our test against measurement.", "r²SCAN can choose the wrong magnetic order in a metal."], "caution": "The crystal's structure or ground state is in some doubt; see the notes after the results.", "values": {"surface_energy_J_per_m2": 1.28, "work_function_eV": 2.25, "tensile_surface_stress_averaged_over_directions_N_per_m": -0.4, "outer_atoms_move_out_from_slab_middle_A": {"Eu": -0.21}, "moment_within_spheres_of_topmost_atoms_μB": {"Eu": 6.17}, "their_moment_within_spheres_in_the_crystal_μB": {"Eu": 6.06}}, "structure": {"cell": {"a": 3.667, "c": 16.865}, "sites": [["Eu", "3a", 0, 0, 0], ["Cu", "3b", 0, 0, 0.5], ["O", "6c", 0, 0, 0.394]], "relaxed_in": "r²SCAN", "starting_structure": "a measured one from the Crystallography Open Database", "slab": {"atoms": 32, "thickness_A": 12.5, "surface_cell": {"a": 6.01, "b": 7.33, "gamma": 72.2}}}, "ground_state": {"method": "r²SCAN", "program": "dft", "energy_above_hull_meV_per_atom": 0, "magnetic_order": "ferromagnetic", "kind_of_order_is_decided_in_this_method": false}, "notes_on_the_results": {"notes": ["Another cut of this face gives 1.2 J/m², as the mean of its two sides.", "The remaining notes are on the crystal's structure and ground state.", "Its Eu has a moment of about 6 μB, which marks it as trivalent, or nearly so. The real trivalent ion has no moment in its ground state, since its orbital moment, which is left out here, cancels its spin. r²SCAN also puts its one empty majority-spin 4f level at or just above the Fermi level, which closes any real gap or makes it far too narrow.", "The magnetic order is undecided, since the lowest states are too close to rank with confidence.", "r²SCAN puts europium's filled 4f states too high, which often closes a gap, and then makes its magnetic order unreliable. In that functional the crystal's electrons nearly fill whole bands, so the real one may well be a semiconductor."]}, "run_times": {"this_property": ["The learned potential PET-OMat, first guess at the structure, which DFT may not use (4 atoms): 19 s on 4 vCPUs (Intel Xeon).", "The learned potential PET-OMat, screening and relaxations of candidate slabs, 3 runs (at most 96 atoms): from 53 s (1 face) to 3.6 min (12 faces) on 16 vCPUs (AMD EPYC), summing to 5.4 min.", "r²SCAN relaxation in a fixed cell, 4 runs (spin-polarised, cell with vacuum): from 29 s (16 atoms, 60 k-points, 4 steps) to 3.3 min (32 atoms, 30 k-points, 5 steps) on 16 vCPUs (AMD EPYC), summing to 7.7 min.", "r²SCAN single point, 6 runs (spin-polarised): from 31 s (16 atoms, 135 k-points, cell with vacuum) to 5.0 min (32 atoms, 72 k-points, cell with vacuum) on 16 vCPUs (AMD EPYC), summing to 12 min.", "r²SCAN single point (4 atoms, 2,970 k-points, spin-polarised): 2.0 min on 4 vCPUs (AMD EPYC).", "Together these used 6.8 vCPU-hours.", "These runs were for 4 cuts of its faces together."]}}